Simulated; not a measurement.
{"formula": "SiC", "space_group": "P6_3mc", "property": "core-level binding energy in X-ray photoemission", "of": {"line": "C 1s"}, "method": {"name": "HSE06 without the valence electrons' spin–orbit coupling, with a core electron taken out of one atom in a supercell of 108 atoms, and the valence electrons relaxed (ΔSCF)", "program": "dft", "known_error": "In our tests without moments, this calculation in HSE06 missed 25 measured lines of B to Ti by 0.45 eV on average, mostly on the low side."}, "notes": ["The hole leaves the supercell charged. The DFT code adds 0.27 eV for its periodic images, with the electrons' permittivity of 6.5 to 6.7 that it gives in r²SCAN.", "Counted from the valence band's top, an energy tells as much of that top as of the atom's charge, and a spectrum that is counted from the Fermi level would lie higher.", "The sites of C are numbered as the structure lists them, and a value without a site is the mean over its atoms.", "The energies are the calculation's own, with no measured line to set their scale. In the supercell, the DFT code's search for a lower state of the electrons was off. Satellites, vibrations and surfaces are left out.", "The remaining notes are on the crystal's structure and ground state.", "The gap in r²SCAN is typically 20 to 30% too narrow, by our tests."], "caution": "The crystal's structure or ground state is in some doubt; see the notes after the results.", "values": {"binding_energy_from_the_valence_band_top_eV": 280.83, "binding_energy_from_the_valence_band_top_by_site_eV": {"C1": 280.8, "C2": 280.87, "C3": 280.81}, "counted_from": "the valence band's top"}, "structure": {"cell": {"a": 3.078, "c": 15.106}, "sites": [["Si", "2a", 0, 0, 0], ["Si", "2b", "1/3", "2/3", 0.1668], ["Si", "2b", "1/3", "2/3", 0.8333], ["C", "2a", 0, 0, 0.3746], ["C", "2b", "1/3", "2/3", 0.0418], ["C", "2b", "1/3", "2/3", 0.7083]], "relaxed_in": "r²SCAN", "starting_structure": "a measured one from the Crystallography Open Database"}, "ground_state": {"method": "r²SCAN", "program": "dft", "energy_above_hull_meV_per_atom": 0, "magnetic_order": "none"}, "notes_on_the_results": {"notes": ["The same calculation in plain r²SCAN gives a mean of 281.57 eV. Part of that difference is the core's own, and alike in all of the element's crystals.", "The remaining notes are on the crystal's structure and ground state.", "One structure of this formula that might lie lower, SiC (a second form in space group R3m, with 98 atoms in its primitive cell), went uncalculated, so the energy above the hull may be too low."]}, "run_times": {"this_property": ["HSE06 single point (12 atoms, 72 k-points): 7 s on 16 vCPUs (AMD EPYC).", "r²SCAN DFPT permittivity and Born charges with their ground state (12 atoms, 200 k-points, 200-point k-mesh for the density and further k-points of its own for the field's response): 7 s on 16 vCPUs (AMD EPYC).", "pydefect, image-charge correction: 1 s on 4 vCPUs (Intel Xeon).", "HSE06 ΔSCF core-level binding energy from a ground state and a spin-polarised core-hole run, 3 runs (108 atoms, 2×2×2 k-mesh): 14 to 16 min each on 32 vCPUs (AMD EPYC), summing to 44 min.", "r²SCAN single point (12 atoms, 72 k-points): 10 s on 4 vCPUs (Intel Xeon).", "r²SCAN ΔSCF core-level binding energy from a ground state and a spin-polarised core-hole run, 3 runs (108 atoms, 2×2×2 k-mesh): 36 to 51 s each on 16 vCPUs (AMD EPYC), summing to 2.1 min.", "Together these used 24 vCPU-hours."]}}